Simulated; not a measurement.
{"formula": "La2Ni3AgGe4", "space_group": "P-4m2", "property": "plasma frequency and Fermi velocity", "method": {"name": "r²SCAN", "program": "The DFT code and BoltzTraP2 26.3.1", "known_error": "In our tests on 28 metals, its plasma frequencies missed the measured ones by 13% in the median and were mostly too high, most of all in the magnets Fe and FeSn, at 1.7 and 2.6 times the measured."}, "notes": ["BoltzTraP2 interpolated the bands from 288 irreducible k-points. The sums over the Fermi surface are at 300 K, without spin–orbit coupling. The plasma frequency is Drude's, unscreened. All electrons are taken to have one mean free path λ, which isn't calculated. Correlations that make electrons heavier are left out."], "structure": {"cell": {"a": 4.256, "c": 9.91}, "sites": [["La", "2g", 0, 0.5, 0.2571], ["Ni", "1a", 0, 0, 0], ["Ni", "2g", 0, 0.5, 0.6143], ["Ag", "1b", 0.5, 0.5, 0], ["Ge", "1c", 0.5, 0.5, 0.5], ["Ge", "1d", 0, 0, 0.5], ["Ge", "2g", 0, 0.5, 0.8566]], "relaxed_in": "r²SCAN", "starting_structure": "a calculated one from the Alexandria database"}, "values": {"plasma_frequency_eV": 4.48, "rms_fermi_velocity_1e5_m_per_s": 5.32, "resistivity_times_mean_free_path_1e-16_ohm_m2": 13.3, "lowest_plasma_frequency_eV": 3.62, "highest_plasma_frequency_eV": 4.86, "resistivity_times_mean_free_path_along_best_axis_1e-16_ohm_m2": 11.2, "resistivity_times_mean_free_path_along_worst_axis_1e-16_ohm_m2": 21.5}, "ground_state": {"method": "r²SCAN", "program": "dft", "energy_above_hull_meV_per_atom": 43, "magnetic_order": "none"}, "notes_on_the_results": {"notes": ["The plasma frequency is 4.86 eV in the ab plane and 3.62 along c, with a root mean square of 4.48. On their own k-mesh, these sums have 0.49 states per eV and atom at the Fermi level.", "The resistivity times λ is 11.2 × 10⁻¹⁶ Ω m² in the ab plane and 21.5 along c, with a harmonic mean of 13.3."]}, "run_times": {"this_property": ["r²SCAN single point with band energies (10 atoms, 256 k-points, bands at 50 k-points): 29 s on 4 vCPUs (AMD EPYC).", "r²SCAN single point with band energies, 4 runs (10 atoms, 256 k-points): from 13 s (bands at 126 k-points) to 33 s (bands at 320 k-points) on 16 vCPUs (AMD EPYC), summing to 1.7 min.", "BoltzTraP2, band interpolation and Boltzmann transport, 3 runs (10 atoms, 6 bands): from 4 s (50 irreducible k-points) to 4 s (288 irreducible k-points) on 4 vCPUs (AMD EPYC), summing to 12 s.", "Together these used 29 vCPU-minutes."]}}